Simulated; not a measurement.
{"formula": "Ba2LaPt4Sn3", "space_group": "P-4m2", "property": "Mössbauer parameters", "of": {"nucleus": "119Sn"}, "method": {"name": "r²SCAN", "program": "dft", "known_error": "In our tests its isomer shifts missed 27 measured ones by 0.12 mm/s on average, and its splittings were typically a quarter off, and too large for tin(II)."}, "notes": ["The parameters are for atoms at rest. Velocities are for the γ ray of 23.87 keV. The splitting has the sign of eQVzz, for the excited level's tabulated quadrupole moment Q of −132 mb (Stone, IAEA, INDC(NDS)-0833, 2021). A site's number counts its element's sites in the structure's order.", "The isomer shift is against CaSnO₃ or SnO₂, from the density at the nucleus by a straight line that is fitted to the measured shifts of 27 sites. How well it ranks similar crystals hasn't been tested.", "Spin–orbit coupling is left out, which can move the gradients at and beside Pt and Sn. In our tests it moved some heavy elements' by next to nothing, and Bi's in Bi₂Se₃ by over half.", "Where the asymmetry is near 1, the signs and Vzz's axis say little."], "values": {"sites": {"Sn1": {"isomer_shift_mm_per_s": 1.78, "quadrupole_splitting_mm_per_s": -0.54, "Vzz_1e21_V_per_m2": 6.55, "asymmetry": 0, "Vzz_axis": "along c"}, "Sn2": {"isomer_shift_mm_per_s": 1.73, "quadrupole_splitting_mm_per_s": 0.39, "Vzz_1e21_V_per_m2": -4.22, "asymmetry": 0.82, "Vzz_axis": "along c (towards a neighbouring Pt)"}}, "mean_isomer_shift_mm_per_s": 1.75}, "structure": {"cell": {"a": 4.819, "c": 11.045}, "sites": [["Ba", "2g", 0, 0.5, 0.2711], ["La", "1a", 0, 0, 0], ["Pt", "1c", 0.5, 0.5, 0.5], ["Pt", "1d", 0, 0, 0.5], ["Pt", "2g", 0, 0.5, 0.8574], ["Sn", "1b", 0.5, 0.5, 0], ["Sn", "2g", 0, 0.5, 0.6141]], "relaxed_in": "r²SCAN", "starting_structure": "a calculated one from the Alexandria database"}, "ground_state": {"method": "r²SCAN", "program": "dft", "energy_above_hull_meV_per_atom": 77, "magnetic_order": "none"}, "notes_on_the_results": {"notes": ["By Löwdin's projections, Sn1's valence shell holds 1.39 s and 2.91 p electrons, of which the p orbital along the axis of Vzz holds 0.95 electrons, and the two across it 0.98 each on average; Sn2's valence shell holds 1.39 s and 2.75 p electrons, of which the p orbital along the axis of Vzz holds 0.95 electrons, and the two across it 0.90 each on average. These counts move charge from anions to cations, so they compare only between sites with like neighbours, and to about 0.03 electron. In our tests an imbalance of under 0.2 electron followed the gradient poorly. In a few test crystals an s electron was worth about +3.6 mm/s of shift, and a p electron −0.4."]}, "run_times": {"this_property": ["r²SCAN single point with electric field gradients, 2 runs (10 atoms): 13 s (726 k-points) and 32 s (1,568 k-points) on 16 vCPUs.", "r²SCAN single point (10 atoms, 384 k-points): 98 s on 4 vCPUs (Intel Xeon).", "Together these used 19 vCPU-minutes."]}}